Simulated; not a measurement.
{"formula": "LiSrLa7Co2O16", "space_group": "P1", "property": "magnetic ground state among collinear orders", "method": {"name": "r²SCAN+U (U = 2.3 eV on Co)", "program": "dft", "known_error": "On oxides and halides with a U in our tests, it told rightly whether a magnet has a net moment or is an antiferromagnet in 158 of 184, missed measured ordered moments by 0.3 μB on average, and gave an order to 10 of 11 that really have none. Its competing phases and elements may have used any of our builds. Put on one zero, their energies agreed within 0.13 meV per atom in nine of ten, but about one magnetic run in fifty ended in another state."}, "notes": ["The moments are spins alone, and a site's is that within a sphere whose radius is about 0.4 of its atom's shortest bond.", "A label such as Co1 counts that element's sites, in the structure's order.", "In our tests on oxides, the gap in r²SCAN with a U missed measured ones by 0.5 eV on average, and was about as often too wide as too narrow."], "caution": "Some of these results are doubtful; see the notes after them.", "structure": {"cell": {"a": 6.879, "b": 7.55, "c": 7.552, "alpha": 90.71, "beta": 105.67, "gamma": 105.75}, "sites": [["Li", "1a", -0.0162, -0.0041, -0.0039], ["Sr", "1a", 0.7276, 0.1781, 0.6867], ["La", "1a", 0.2678, 0.3265, 0.8054], ["La", "1a", 0.2715, 0.3221, 0.3221], ["La", "1a", 0.2783, 0.8232, 0.3175], ["La", "1a", 0.2843, 0.8153, 0.8188], ["La", "1a", 0.7308, 0.1885, 0.1928], ["La", "1a", 0.7307, 0.6762, 0.1877], ["La", "1a", 0.7407, 0.6742, 0.6784], ["Co", "1a", 0.0053, 0.9992, 0.5035], ["Co", "1a", 0.0059, 0.4999, 0.0026], ["O", "1a", 0.0112, 0.5083, 0.2449], ["O", "1a", 0.0002, 0.9964, 0.2587], ["O", "1a", 0.0139, 0.7605, 0.498], ["O", "1a", 0, 0.2388, 0.5035], ["O", "1a", 0.0125, 0.2593, 0.0046], ["O", "1a", 0.0046, 0.7428, 0.004], ["O", "1a", 0.0146, 0.0009, 0.748], ["O", "1a", 0.0057, 0.4985, 0.7618], ["O", "1a", 0.3197, 0.0821, 0.5777], ["O", "1a", 0.3237, 0.5839, 0.078], ["O", "1a", 0.3702, 0.0724, 0.1155], ["O", "1a", 0.3826, 0.5763, 0.6129], ["O", "1a", 0.6267, 0.4286, 0.3828], ["O", "1a", 0.6453, 0.907, 0.918], ["O", "1a", 0.6826, 0.9099, 0.4237], ["O", "1a", 0.6851, 0.4192, 0.9304]], "relaxed_in": "r²SCAN+U (U = 2.3 eV on Co)", "starting_structure": "a calculated one from the Materials Project"}, "values": {"magnetic_order": "ferrimagnetic", "kind_of_order_is_decided_in_this_method": true, "net_moment_μB_per_formula_unit": 0.0, "site_moments_μB": {"Co1": 0.94, "Co2": -0.95, "O9": -0.07, "O10": 0.06, "O15": -0.06, "O16": 0.06}, "list_of_orders": [{"order": "spins opposed in all of the Co1–Co2 pairs at 5.31 Å, none at 5.36 Å and none of the Co1–Co1 pairs at 6.88 Å", "energy_meV_per_magnetic_atom": -0.7}, {"order": "spins opposed in half of the Co1–Co2 pairs at 5.31 Å, all at 5.36 Å and none of the Co1–Co1 pairs at 6.88 Å", "energy_meV_per_magnetic_atom": -0.7}, {"order": "spins opposed in all of the Co1–Co2 pairs at 5.31 Å, none at 5.36 Å and all of the Co1–Co1 pairs at 6.88 Å", "energy_meV_per_magnetic_atom": -0.7}, {"order": "the ground state's order (spins opposed in all of the Co1–Co2 pairs at 5.31 Å, all at 5.36 Å and none of the Co1–Co1 pairs at 6.88 Å)", "energy_meV_per_magnetic_atom": -0.6}, {"order": "parallel spins", "energy_meV_per_magnetic_atom": 0}]}, "ground_state": {"method": "r²SCAN+U", "program": "dft", "energy_above_hull_meV_per_atom": 22}, "notes_on_the_results": {"notes": ["By their coarse meshes of k-points, the list's energies can be several meV off.", "The lowest orders that were compared lie within 1 meV per magnetic atom of each other, so in this method the crystal would order only below about 10 K, if at all, unless other pairs of spins couple more strongly.", "Its opposed Co moments are equal, as in an antiferromagnet, and it counts as ferrimagnetic only because no symmetry relates their sites. Spins are opposed in all of the Co1–Co2 pairs at 5.31 Å and in all at 5.36 Å.", "No state is clearly lower than this one, of those found from 23 collinear starts. The list's distances and energies, per Co, are from rougher runs with fewer k-points, on the structure relaxed from parallel spins. With the full k-points, and relaxed only where that promised a gain, this state lies 0.6 meV per Co below parallel spins. Relaxing this order promised next to no gain, so its structure is the one to which the parallel start relaxed. The list leaves out further states, from −0.7 up.", "The electrons with a U may settle in several states, and this is the lowest that a search found in this cell. A run that starts from free atoms' orbitals, with high parallel spins, ends instead in another insulating state with moments of 2.3 μB. That lies 51 meV per atom above the lowest state that a search of the orbitals finds, with both on a starting guess that a learned potential had relaxed and DFT hadn't."]}}